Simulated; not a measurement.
{"formula": "Ru4ZnP2", "space_group": "Pnma", "property": "Bader charges", "method": {"name": "r²SCAN, with Bader's analysis of the density", "program": "our DFT code", "known_error": "In our tests on over 100 crystals, our DFT code's and VASP's mean charges of an element differed by 0.01 e in the median, and by about 0.3 e at most, in perchlorates, where our DFT code's match a calculation with all the electrons."}, "notes": ["Sites are numbered by element in the order of the structure's list, and are given only where an element's atoms differ by 0.05 e or more.", "A Bader charge is not an oxidation state: in a salt it's usually smaller, and in an alloy it also counts how the atoms share the space.", "Our own script averages the atoms' charges, and gives any maximum of the density on a bond between two like atoms of a non-metal or metalloid to those atoms.", "Electrons between the atoms, as in an electride, count as an atom's unless the density has a maximum there."], "structure": {"cell": {"a": 16.379, "b": 3.823, "c": 5.956}, "sites": [["Ru", "4c", 0.0416, 0.25, 0.1337], ["Ru", "4c", 0.1761, 0.25, 0.7522], ["Ru", "4c", 0.1924, 0.25, 0.301], ["Ru", "4c", 0.4314, 0.25, 0.0259], ["Zn", "4c", 0.357, 0.25, 0.5303], ["P", "4c", 0.0341, 0.25, 0.7505], ["P", "4c", 0.287, 0.25, 0.0188]], "relaxed_in": "r²SCAN", "starting_structure": "a calculated one from the Alexandria database"}, "values": {"mean_charges_e": {"Ru": -0.03, "Zn": 0.46, "P": -0.16}, "charges_of_unlike_sites_e": {"Ru1": -0.08, "Ru2": -0.02, "Ru3": -0.12, "Ru4": 0.08}, "mean_basin_volumes_Å3": {"Ru": 14.6, "Zn": 11.2, "P": 11.9}}, "ground_state": {"method": "r²SCAN", "program": "our DFT code", "energy_above_hull_meV_per_atom": 0, "magnetic_order": "none"}, "run_times": {"this_property": ["Our DFT code, r²SCAN single point with Bader charges (28 atoms, 240 k-points): 1.7 min on 16 vCPUs (Intel Xeon)."]}}